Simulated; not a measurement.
{"formula": "CdP2", "space_group": "Pna2_1", "property": "core-level binding energy in X-ray photoemission", "of": {"line": "Cd 3d5/2"}, "method": {"name": "HSE06 without the valence electrons' spin–orbit coupling, with a core electron taken out of one atom in a supercell of 48 atoms, and the valence electrons relaxed (ΔSCF)", "program": "dft", "known_error": "In our tests without moments, this calculation in HSE06 put 15 measured lines of elements past Ti too low by 0.4 to 2.8 eV, so only differences between one element's crystals should be set against measurements."}, "notes": ["The hole leaves the supercell charged. The DFT code adds 0.23 eV for its periodic images, with the electrons' permittivity of 8.4 to 9.1 that it gives in r²SCAN.", "Counted from the valence band's top, an energy tells as much of that top as of the atom's charge, and a spectrum that is counted from the Fermi level would lie higher.", "The energies are the calculation's own, with no measured line to set their scale. In the supercell, the DFT code's search for a lower state of the electrons was off. Satellites, vibrations and surfaces are left out.", "The remaining notes are on the crystal's structure and ground state.", "The gap in r²SCAN is typically 20 to 30% too narrow, by our tests."], "values": {"binding_energy_from_the_valence_band_top_eV": 401.95, "counted_from": "the valence band's top"}, "structure": {"cell": {"a": 9.931, "b": 5.434, "c": 5.202}, "sites": [["Cd", "4a", 0.1522, 0.1009, 0], ["P", "4a", 0.0065, 0.726, 0.1489], ["P", "4a", 0.12, 0.4409, 0.3456]], "relaxed_in": "r²SCAN", "starting_structure": "a measured one from the Crystallography Open Database"}, "ground_state": {"method": "r²SCAN", "program": "dft", "energy_above_hull_meV_per_atom": 0, "magnetic_order": "none"}, "notes_on_the_results": {"notes": ["The same calculation in plain r²SCAN gives 404.50 eV. Part of that difference is the core's own, and alike in all of the element's crystals."]}, "run_times": {"this_property": ["HSE06 single point (12 atoms, 32 k-points): 21 s on 16 vCPUs (AMD EPYC).", "r²SCAN DFPT permittivity and Born charges with their ground state (12 atoms, 64 k-points, 64-point k-mesh for the density and further k-points of its own for the field's response): 42 s on 16 vCPUs (AMD EPYC).", "pydefect, image-charge correction: 2 s on 4 vCPUs (AMD EPYC).", "HSE06 ΔSCF core-level binding energy from a ground state and a spin-polarised core-hole run (48 atoms, 2×2×2 k-mesh): 16 min on 32 vCPUs (AMD EPYC).", "r²SCAN single point (12 atoms, 32 k-points): 7 s on 4 vCPUs (AMD EPYC).", "r²SCAN ΔSCF core-level binding energy from a ground state and a spin-polarised core-hole run (48 atoms, 2×2×2 k-mesh): 92 s on 16 vCPUs (AMD EPYC).", "Together these used 9.1 vCPU-hours."]}}